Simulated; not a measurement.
{"formula": "CaPuV2O8", "space_group": "I-4m2", "property": "Bader charges", "method": {"name": "r²SCAN+U (U = 1 eV on Pu and 1 eV on V), with Bader's analysis of the density", "program": "our DFT code", "known_error": "In our tests on over 100 crystals, our DFT code's and VASP's mean charges of an element differed by 0.01 e in the median, and by about 0.3 e at most, in perchlorates, where our DFT code's match a calculation with all the electrons."}, "notes": ["A Bader charge is not an oxidation state: in a salt it's usually smaller, and in an alloy it also counts how the atoms share the space.", "Our own script averages the atoms' charges, and gives any maximum of the density on a bond between two like atoms of a non-metal or metalloid to those atoms.", "The values leave out spin–orbit coupling.", "The remaining notes are on the crystal's structure and ground state.", "r²SCAN+U can choose the wrong magnetic order, or give one to a crystal that really has none."], "caution": "The crystal's structure or ground state is in some doubt; see the notes after the results.", "structure": {"cell": {"a": 7.192, "c": 6.316}, "sites": [["Ca", "2a", 0, 0, 0], ["Pu", "2c", 0, 0.5, 0.25], ["V", "2b", 0, 0, 0.5], ["V", "2d", 0, 0.5, 0.75], ["O", "8i", 0.1873, 0, 0.6666], ["O", "8i", 0.3216, 0, 0.0714]], "relaxed_in": "r²SCAN+U (U = 1 eV on Pu and 1 eV on V)", "starting_structure": "a calculated one from the Alexandria database"}, "values": {"mean_charges_e": {"Ca": 1.65, "Pu": 2.63, "V": 2.28, "O": -1.1}, "mean_basin_volumes_Å3": {"Ca": 11.2, "Pu": 15.4, "V": 7.5, "O": 15.2}}, "ground_state": {"method": "r²SCAN+U", "program": "our DFT code", "energy_above_hull_meV_per_atom": 0, "magnetic_order": "ferromagnetic", "kind_of_order_is_decided_in_this_method": false}, "notes_on_the_results": {"notes": ["The remaining notes are on the crystal's structure and ground state.", "The ground state's moments on plutonium are the spins alone, without the orbital moments that spin–orbit coupling brings. The real moments on plutonium, and their order, may be quite different, or they may vanish.", "The magnetic order is undecided, since the lowest states are too close to rank with confidence.", "An order of the f orbitals strains the crystal by up to 0.2% and shifts atoms by up to 0.04 Å, which is averaged out in the structure that is given."]}, "run_times": {"this_property": ["Our DFT code, r²SCAN+U single point with Bader charges (12 atoms, 256 k-points, spin-polarised): 44 s on 16 vCPUs (Intel Xeon)."]}}